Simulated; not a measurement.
{"formula": "C9H7NS2", "space_group": "P2_1/c", "property": "refractive index and optical absorption", "method": {"name": "r²SCAN+rVV10 by independent particles, moved to HSE06's gap, without excitons, local fields, phonons or spin–orbit coupling", "program": "dft", "known_error": "In our tests on three crystals of molecules or rare-gas atoms the refractive index was 6 to 9% too high, partly because their relaxed cells are denser than the measured ones."}, "notes": ["Local fields, which are strong in a molecule or a molecular ion, would lower the index most along its bonds, and can halve the birefringence.", "The onsets rest on HSE06's gap, which is too narrow in such crystals, and leave out excitons, which lower a real edge and so take back much of that error, or reverse it. In our two tests, that gap lay 0.3 and 0.4 eV above the measured edge of absorption.", "Coordinates of k are in the reciprocal axes of the conventional cell.", "The remaining notes are on the crystal's structure and ground state.", "In a crystal of molecules, the gap in r²SCAN+rVV10 was typically 35 to 45% narrower than by G₀W₀ in our tests."], "caution": "The crystal's structure or ground state is in some doubt; see the notes after the results.", "structure": {"cell": {"a": 5.585, "b": 11.72, "c": 13.5, "beta": 107.12}, "sites": [["C", "4e", -0.0021, 0.1306, 0.3725], ["C", "4e", 0.1345, 0.6667, 0.625], ["C", "4e", 0.2005, 0.7328, 0.5544], ["C", "4e", 0.2892, 0.5913, 0.4337], ["C", "4e", 0.3282, 0.6996, 0.4788], ["C", "4e", 0.3923, 0.2561, 0.6226], ["C", "4e", 0.4094, 0.5596, 0.3615], ["C", "4e", 0.4317, 0.1357, 0.1671], ["C", "4e", 0.4889, 0.7242, 0.95], ["H", "4e", 0.1413, 0.5953, 0.0046], ["H", "4e", 0.1761, 0.5778, 0.6421], ["H", "4e", 0.1635, 0.5322, 0.4552], ["H", "4e", 0.2691, 0.1959, 0.6445], ["H", "4e", 0.3416, 0.1104, 0.2248], ["H", "4e", 0.3755, 0.0242, 0.8262], ["H", "4e", 0.5233, 0.6404, 0.9854], ["N", "4e", 0.1285, 0.6549, 0.0592], ["S", "4e", 0.0205, 0.2456, 0.8056], ["S", "4e", 0.1224, 0.0036, 0.3577]], "relaxed_in": "r²SCAN+rVV10", "starting_structure": "a measured one from the Crystallography Open Database"}, "values": {"refractive_index_at_long_wavelengths": 1.95, "electronic_permittivity": 3.8, "refractive_index_at_589_nm": 2.04, "refractive_index_at_589_nm_by_polarisation": {"at 47° from a": 1.66, "along b": 2.2, "at 30° from c": 2.21}, "birefringence_at_long_wavelengths": 0.47, "birefringence_at_589_nm": 0.55, "abbe_number": 13, "onset_of_direct_absorption_at_1_per_μm_eV": 3.64, "onset_above_band_gap_eV": 0.0, "onset_of_direct_absorption_at_10_per_μm_eV": 3.69, "direct_absorption_at_589_nm_per_μm": 0, "efficiency_of_an_ideal_solar_cell_0.5_μm_thick_by_direct_absorption_percent": 0.8}, "ground_state": {"method": "r²SCAN+rVV10", "program": "dft", "energy_above_hull_meV_per_atom": 187, "magnetic_order": "none"}, "notes_on_the_results": {"notes": ["Every transition is moved up by 0.69 eV, which makes the least direct gap 3.64 eV, as in HSE06. That is also its band gap.", "The transition across r²SCAN+rVV10's least direct gap, at the zone-boundary point k = (0.5, 0, 0), is weak: its Kane energy 2|p|²/m is 0.80 eV, as a mean over polarisations. The first transition at that point whose mean Kane energy is 1 eV or more lies 0.51 eV higher. But absorption is strong just above that gap, so the transition across the least direct gap doesn't describe the edge.", "The polarisations' onsets lie close together: their spread, from where one reaches 1 per μm to where all do, is 0.06 eV.", "Up to 11 eV, the mean ε₂, smoothed by 0.1 eV, has 6 peaks, of which the lowest in energy and the most prominent are 5.2 at 4.2 eV, 4.3 at 5.2 eV, 3.2 at 6.2 eV and 2.8 at 8.8 eV.", "The remaining notes are on the crystal's structure and ground state.", "Its volume ends 7% smaller and its cell's a ends 11% shorter than in the measured structure from which it began. The calculation leaves out thermal and zero-point expansion."]}, "run_times": {"this_property": ["HSE06 single point with band energies (76 atoms, 12 k-points, bands at 7 k-points): 43 s on 32 vCPUs (Intel Xeon).", "r²SCAN+rVV10 single point with independent-particle optics (76 atoms, 20 k-points, 315 bands, k·p interpolation between the k-points): 50 s on 16 vCPUs (AMD EPYC).", "r²SCAN+rVV10 single point with independent-particle optics (76 atoms, 20 k-points, 1 k-point for the optics, 110 empty bands): 36 s on 16 vCPUs (Intel Xeon).", "Together these used 46 vCPU-minutes."]}}